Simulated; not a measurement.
{"fragment": "Al(hfac)", "formula": "AlC5HO2F6", "abbreviations": {"hfac": "hexafluoroacetylacetonate, C5HO2F6"}, "face": "Rh(111)", "about": "Part of a network of reactions for the thermal atomic layer deposition of Rh on itself. The slab was cut from the crystal at rev-vdW-DF2's lattice (a = 3.811 Å), and is 6.6 Å thick, with its lowest 50% of atoms held. In rev-vdW-DF2's tests of this slab with Cl, CO and an adatom, a finer k-mesh than the energies' moved an energy of adsorption by up to 0.01 eV (0.6%), a wider cell (where the site was the same) by 0.04 eV (2.1%), and more held layers by 0.06 eV (3.0%), where the percentages are of those energies' mean size. The clean slab has no moment in rev-vdW-DF2, but r²SCAN+rVV10 has a magnetic state that is 3 meV an atom lower, which isn't used.", "method": "Plane-wave PAW DFT. rev-vdW-DF2 made the structures and vibrations, from starts that learned potentials proposed, and r²SCAN+rVV10, optB88-vdW and RPBE are single points on those structures. optB88-vdW is close kin to rev-vdW-DF2, so their agreement shows little, and RPBE has no dispersion, so it binds large fragments too weakly. A star marks what is adsorbed. Each fragment is alone in its cell on a clean face, where a film that grows is crowded and rough. Energies are electronic, with no zero-point energy unless they say so. The slab is Rh100, with its lowest 50 atoms held, in a cell of 1.57 nm² by 27.5 Å, with a dipole correction. Its k-mesh is 2×2 shifted for structures and 3×3 for energies, which are extrapolated from a Gaussian smearing of 0.2 eV. Each energy had a search for lower electronic states. rev-vdW-DF2's also tested for a magnet, and the other methods have spin only where it found one. Free molecules and solids were relaxed in rev-vdW-DF2 too, in cells and meshes of their own, and each method has one cutoff for them and the slab. Atoms count as bonded within 1.22 times the sum of their covalent radii plus 0.1 Å, and hollows of different stacking aren't told apart. Wavenumbers are with the slab held still, so by the reduced mass the stretch of a bond to one of its atoms is too low, by up to about half where that atom is much the lighter.", "search": "The learned potential PET-MAD relaxed 112 starts, which were made by docking it at random sites. It then tried 96 changes to the lowest. Another learned potential relaxed 144 more starts. DFT relaxed 4 of the proposed structures.", "known_errors": ["Against 9 binding energies of H, O and small molecules on Ru, Rh and Ir, derived from measurements, the mean absolute error was 0.33 eV (29% of the mean size) in rev-vdW-DF2, 0.49 (43%) in r²SCAN+rVV10, 0.33 (29%) in optB88-vdW and 0.29 (25%) in RPBE. In rev-vdW-DF2, all of them were too strong. RPBE's error is mostly that of NH₃ and two alkanes, which it binds too weakly or not at all. In rev-vdW-DF2, 7 differences between them of over 0.2 eV (0.61 on average) were 25% off, and 100% had the right sign. So rev-vdW-DF2 missed our pass mark (0.2 eV and 25%, with differences under 50% off and 85% right in sign). Trends between faces are barely tested. No measured case had a halogen, a precursor or a large ligand, or was on Mo or a compound.", "In all 26 whole reactions that were checked against tabulated enthalpies (of metal halides, carbonyls and RuO₄), all four methods put the way from the gaseous precursor to the film too far uphill, by a mean 1.6 to 1.9 eV a molecule (47% to 57% of the mean size). Their spread doesn't show this error, and how it's shared among the steps is unknown.", "A random 75 early fragments were searched again, about three times as hard and from another seed. In rev-vdW-DF2 that found a state over 0.1 eV lower (3% of a mean formation energy) in 6 of them, by at most 0.8 eV. The larger ones among them had had about 50 to 65 starts on PET-MAD, where later ones have 112."], "first_starts_that_became_something_else_on_PET-MAD": {"Al(CF3C(O)CC(CF3)O)* + H*": 6, "Al(CF3C(O)CHC(CF)O)* + 2 F*": 2}, "formation_energy_eV": {"reaction": "Al(solid) + 2 H2O(g) + 5 CH4(g) + 6 HF(g) → Al(hfac)* + 14.5 H2(g)", "rev-vdW-DF2": 5.99, "r²SCAN+rVV10": 6.19, "optB88-vdW": 5.54, "RPBE": 9.78, "range": "4.24 eV, 62% of their mean size (0.65 eV without RPBE)", "signs": "agree"}, "in_rev-vdW-DF2": {"bonded": "Al to 3 Rh; C to 1 Rh (×3); O to 1 Rh", "bonds_to_the_slab_Å": {"Al1–Rh(s)": [2.46, 2.5, 2.56], "C3–Rh(s)": [2.24], "C4–Rh(s)": [2.17], "C6–Rh(s)": [2.14], "O7–Rh(s)": [2.18]}, "own_bonds_Å": {"Al1–O2": 1.79, "O2–C3": 1.35, "C3–C4": 1.44, "C4–C6": 1.48, "Al1–O7": 1.87, "C6–O7": 1.41, "C6–C8": 1.53, "C8–F9": 1.36, "C8–F10": 1.35, "C8–F11": 1.35, "C3–C12": 1.53, "C12–F13": 1.35, "C12–F14": 1.35, "C12–F15": 1.36}, "bader_charge_e": 0.28, "bader_charges_e": {"Al1": 1.99, "O2": -1.27, "C3": 0.58, "C4": -0.08, "C6": 0.45, "O7": -1.18, "C8": 1.75, "F9": -0.61, "F10": -0.64, "F11": -0.64, "C12": 1.75, "F13": -0.61, "F14": -0.64, "F15": -0.64}, "work_function_eV": {"clean": 5.42, "with_it": 5.48}, "d_band_centre_of_the_bonded_atoms_when_clean_eV": -1.77, "largest_move_of_a_slab_atom_Å": 0.29, "wavenumbers_cm-1": "41 57 61 63 68 76 93 116 152 188 201 235 258 277 286 311 356 369 390 442 476 504 510 538 584 592 606 671 689 731 773 801 878 952 1005 1055 1074 1082 1098 1142 1175 1223 1258 1383 3044", "poses_and_their_eV_above_it_on_the_structures_mesh": [["Al to 3 Rh; C to 1 Rh (×3); O to 1 Rh", 0.0], ["Al to 3 Rh; O to 1 Rh; C to 1 Rh (×3)", 0.0], ["Al to 3 Rh; O to 1 Rh; C to 1 Rh", 0.2], ["Al to 3 Rh", 0.27]], "structure_Å": "Al1 0.00 0.00 1.94; O2 1.59 -0.12 2.76; C3 2.53 0.80 2.46; C4 2.28 2.20 2.22; H5 3.08 2.89 2.52; C6 0.93 2.79 2.12; O7 -0.12 1.86 2.07; C8 0.62 3.84 3.19; F9 0.56 3.25 4.41; F10 -0.57 4.44 2.99; F11 1.58 4.79 3.25; C12 3.83 0.44 3.17; F13 3.65 0.49 4.51; F14 4.24 -0.82 2.88; F15 4.85 1.28 2.88; Rh(s) -1.44 -0.99 0.14; Rh(s) -0.13 1.43 -0.06; Rh(s) 1.30 -1.03 -0.01; Rh(s) 2.67 1.31 0.28; Rh(s) 1.22 3.65 0.18"}, "run_times": ["a search for a fragment's poses with the learned potential PET-MAD (115 atoms): 1,010 s on 16 vCPUs (AMD EPYC).", "relaxations with a learned potential, and not DFT (115 atoms): 38 s on one shared H100.", "rev-vdW-DF2 relaxation of a slab, 5 runs (100 to 115 atoms): 59 to 2,055 s each on 16 vCPUs (AMD EPYC, Intel Xeon).", "rev-vdW-DF2 single point on a slab, with a search for lower electronic states, 3 runs (100 to 115 atoms): 39 to 1,240 s each on 16 vCPUs (AMD EPYC).", "r²SCAN+rVV10 single point on a slab, with a search for lower electronic states, 2 runs (100 to 115 atoms): 298 to 1,022 s each on 16 vCPUs (AMD EPYC, Intel Xeon).", "optB88-vdW single point on a slab, with a search for lower electronic states, 2 runs (100 to 115 atoms): 86 to 542 s each on 16 vCPUs (AMD EPYC, Intel Xeon).", "RPBE single point on a slab, with a search for lower electronic states, 2 runs (100 to 115 atoms): 68 to 164 s each on 16 vCPUs (AMD EPYC).", "rev-vdW-DF2 force constants of an adsorbate by finite differences in the DFT code, 3 runs (115 atoms): 2,219 to 5,496 s each on 16 vCPUs (Intel Xeon)."]}